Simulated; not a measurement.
{"formula": "Zn2Fe3CrO8", "space_group": "R-3m", "property": "band gap and magnetic moments under pressure", "method": {"name": "r²SCAN+U (U = 2.5 eV on Fe and 1 eV on Cr), from cells of slightly less and more volume with the shape and atoms relaxed, at 0 K", "program": "dft", "known_error": "In our tests of r²SCAN on nine mostly stiff crystals without moments, the gap's dE/d ln V was on average 1.0 eV from the measured one and its dE/dP 7 meV per GPa, though a soft crystal's error per GPa can be many times that, and those tests say nothing of a magnet's slopes."}, "notes": ["The remaining notes are on the crystal's structure and ground state.", "In our tests on oxides, the gap in r²SCAN with a U missed measured ones by 0.5 eV on average, and was about as often too wide as too narrow.", "r²SCAN+U can choose the wrong magnetic order, or give one to a crystal that really has none."], "values": {"gap_slope_with_pressure_meV_per_GPa": -8.2, "gap_slope_with_log_volume_eV": 1.53, "least_direct_gap_slope_with_log_volume_eV": 1.23, "log_moment_slope_with_log_volume": 0.09, "hydrostatic_bulk_modulus_GPa": 188}, "structure": {"cell": {"a": 5.958, "c": 14.552}, "sites": [["Zn", "6c", 0, 0, 0.3745], ["Fe", "9d", 0.5, 0, 0.5], ["Cr", "3a", 0, 0, 0], ["O", "6c", 0, 0, 0.2399], ["O", "18h", 0.1522, 0.8478, 0.0851]], "relaxed_in": "r²SCAN+U (U = 2.5 eV on Fe and 1 eV on Cr)", "starting_structure": "a calculated one from the Materials Project"}, "ground_state": {"method": "r²SCAN+U", "program": "dft", "energy_above_hull_meV_per_atom": 0, "band_gap_eV": 1.82, "magnetic_order": "ferrimagnetic"}, "notes_on_the_results": {"notes": ["With 2% less and more volume (steps of 0.02 in ln V), and the shape and atoms relaxed, in the same magnetic order, the pressure changes by +3.92 and −3.59 GPa, which is a bulk modulus of 188 GPa. Each 1% of volume changes a by 0.33% and c by 0.34%.", "The r²SCAN+U gap changes by −31 meV when squeezed and by +30 meV when stretched, so dE/d ln V is 1.53 eV and dE/dP is −8.2 meV per GPa.", "The least direct gap changes by −28 meV when squeezed and by +22 meV when stretched, so its dE/d ln V is 1.23 eV and its dE/dP is −6.5 meV per GPa.", "The integral of the spin density's size, which is 1.27 μB per atom, changes by −0.18% when squeezed and by +0.17% when stretched, so d ln m/d ln V is 0.09. The net moment doesn't change."]}, "run_times": {"this_property": ["r²SCAN+U relaxation in a fixed cell, 5 runs (14 atoms, 7×7×7 k-mesh, spin-polarised): from 12 s (1 step) to 23 s (3 steps) on 16 vCPUs (AMD EPYC), summing to 82 s.", "r²SCAN+U single point with band energies, 3 runs (14 atoms, 7×7×7 k-mesh, bands at 37 k-points, spin-polarised): 13 s each on 16 vCPUs (AMD EPYC), summing to 39 s.", "Together these used 32 vCPU-minutes."]}}